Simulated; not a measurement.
{"formula": "Ca5Al2As6", "space_group": "Pbam", "property": "relaxed structure and formation energy", "method": {"name": "r²SCAN", "program": "dft", "known_error": "On compounds other than oxides and halides in our tests, it missed measured formation enthalpies by 0.06 eV per atom and volumes by 1.6% on average. Its competing phases and elements may have used any of our builds. Put on one zero, their energies agreed within 0.13 meV per atom in nine of ten, but about one magnetic run in fifty ended in another state."}, "notes": ["A learned potential took the relaxation's first steps, and DFT finished it. No distortion of lower symmetry was looked for, except any that an order of spins or orbitals brings, so the crystal may be unstable against one.", "The hull is built from a list of measured and predicted phases of these elements, in the same method. Most of those were relaxed by a learned potential and then loosely by DFT, which in a few left the potential's cell as it was.", "A label such as Ca1 counts that element's sites, in the structure's order.", "The formation energy is relative to fcc Ca, fcc Al and black As (not its usual form).", "Our list of phases has no other structure of this formula, so none was compared."], "caution": "Some of these results are doubtful; see the notes after them.", "structure": {"cell": {"a": 11.37, "b": 13.168, "c": 4.154}, "sites": [["Ca", "2a", 0, 0, 0], ["Ca", "4g", 0.0903, 0.2512, 0], ["Ca", "4g", 0.1763, 0.511, 0], ["Al", "4h", 0.1703, 0.7119, 0.5], ["As", "4g", 0.16, 0.8167, 0], ["As", "4h", 0.0178, 0.4062, 0.5], ["As", "4h", 0.1583, 0.0987, 0.5]], "relaxed_in": "r²SCAN", "before_relaxation": {"source": "a guess, made by putting other elements into another crystal's structure, and relaxing or resizing it with learned potentials", "space_group": "Pbam", "cell": {"a": 11.384, "b": 13.171, "c": 4.163}, "sites": [["Ca", "2a", 0, 0, 0], ["Ca", "4g", 0.0906, 0.2513, 0], ["Ca", "4g", 0.1767, 0.5104, 0], ["Al", "4h", 0.1703, 0.7114, 0.5], ["As", "4g", 0.16, 0.8163, 0], ["As", "4h", 0.0184, 0.4061, 0.5], ["As", "4h", 0.158, 0.0981, 0.5]]}}, "values": {"formation_energy_eV_per_atom": -1.193, "energy_above_hull_meV_per_atom": 2, "cohesive_energy_eV_per_atom": 3.87, "band_gap_eV": 0.63, "gap_is_direct": true, "least_direct_gap_eV": 0.63, "density_g_per_cm3": 3.76, "volume_Å3_per_atom": 23.92, "magnetic_order": "none", "dimensions_of_bonding": 3, "is_polar": false, "nearest_neighbours_Å": {"Al–As": 2.45, "As–As": 2.5, "Ca–As": 2.97}, "neighbours": {"Ca1": "6 As (2 at 3.02 and 4 at 3.04 Å) [CaAs₆ octahedron, angles 86 to 94°]", "Ca2": "6 As at 2.97 to 3.03 Å [CaAs₆ octahedron, angles 87 to 94°]", "Ca3": "7 As at 3.03 to 3.22 Å", "Al": "4 As (1 at 2.45, 2 at 2.50 and 1 at 2.64 Å) [AlAs₄ tetrahedron, angles 107 to 113°]", "As1": "2 Al at 2.50 Å (113° apart) and 4 Ca at 2.97 to 3.16 Å", "As2": "1 As at 2.50 Å, 1 Al at 2.64 Å (As–As–Al 117°) and 6 Ca (2 at 3.03, 2 at 3.08 and 2 at 3.22 Å)", "As3": "1 Al at 2.45 Å and 6 Ca (2 at 2.99, 2 at 3.03 and 2 at 3.04 Å)"}, "shortest_distances_of_other_pairs_Å": {"Ca–Al": 3.36, "Ca–Ca": 3.46}, "lowest_mixture_of_other_formulas": [{"formula": "Ca3Al2As4", "space_group": "Pnnm", "share_of_atoms": 0.692, "formation_energy_eV_per_atom": -1.152, "structure_is_by_analogy": true}, {"formula": "CaAs", "space_group": "P-62m", "share_of_atoms": 0.308, "formation_energy_eV_per_atom": -1.288, "structure_is_from": "the Materials Project"}], "energy_above_that_mixture_meV_per_atom": 2}, "notes_on_the_results": {"notes": ["With a gap as narrow as this crystal's, r²SCAN can put the wrong valley lowest, as it does in Ge.", "Through its 6 As, Ca1 shares faces with 4 Ca, edges with 2 Ca, and corners with 10 Ca (Ca–As–Ca 127 to 144°) and 8 Al. Through its 6 As, Ca2 shares faces with 2 Ca, edges with 4 Ca and 4 Al, and corners with 12 Ca (Ca–As–Ca 127 to 153°). Through its 7 As, Ca3 shares faces with 5 Ca, edges with 4 Ca and 2 Al, and corners with 9 Ca and 4 Al. Through its 4 As, Al shares edges with 6 Ca, and corners with 8 Ca and 2 Al (Al–As–Al 113°).", "The relaxed crystal is itself among the listed phases, one built by analogy with a form of Ca₅Ga₂As₆.", "No moments survive from a start with parallel spins.", "The band gap is direct, at a point near k = (0, 0.46, 0). Here k is in the reciprocal axes of the conventional cell.", "At its size, the gap in r²SCAN is typically 20 to 40% too narrow, by our tests, and can be under half the real one."]}, "run_times": {"relaxation_and_ground_state": ["The learned potential PET-MAD, first guess at the structure, which DFT may not use (26 atoms): 12 s on 4 vCPUs (AMD EPYC).", "r²SCAN single point (26 atoms, 20 k-points, spin-polarised): 89 s on 4 vCPUs (Intel Xeon).", "r²SCAN single point (26 atoms, 72 k-points): 12 s on 16 vCPUs (AMD EPYC).", "r²SCAN relaxation (26 atoms, 32 k-points, 6 steps): 16 s on 16 vCPUs (AMD EPYC).", "r²SCAN single point with band energies, 3 runs (26 atoms, 40 k-points): from 15 s (bands at 22 k-points) to 59 s (bands at 74 k-points) on 16 vCPUs, summing to 92 s.", "Together these used 39 vCPU-minutes."]}}